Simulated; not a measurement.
{"formula": "Ag2ZnO4", "space_group": "I4_1/a", "property": "Seebeck coefficient against doping and temperature", "of": {"carriers": "holes"}, "method": {"name": "Boltzmann equation at a constant relaxation time, on r²SCAN's bands with spin–orbit coupling", "program": "The DFT code and BoltzTraP2 26.3.1", "known_error": "In our only tests with gaps over 1 eV in r²SCAN, on three oxides and TiCoSb, whose gaps reach 2.2 eV, it fell short of all 14 measured coefficients, typically by a third."}, "notes": ["BoltzTraP2 interpolated the bands from 199 k-points that symmetry leaves distinct, and misses further points near the edges by about 1 meV.", "Each mass is that of one parabolic band with as many holes and the same conductivity or Seebeck coefficient. Those are of the holes alone, and count the undoped crystal's own among them.", "The values without an axis are for grains of all orientations side by side.", "While one sign of carrier conducts, the coefficient depends on how the relaxation time changes with energy, and not on its length. The second set of values has scattering in proportion to the density of states, which in doped crystals missed measurements by more, nearly always falling short, and sometimes had the wrong sign.", "Doping only moves the Fermi level in the static crystal's bands, which is crude at 10²¹ per cm³. Phonon drag and polarons are left out, and whether the crystal can be so doped or so heated isn't calculated.", "The remaining notes are on the crystal's structure and ground state.", "The gap of an oxide of Zn, Cd, In or tetravalent Sn in r²SCAN is often half the real one."], "caution": "Some of these results are doubtful; see the notes after them.", "structure": {"origin_choice": 2, "cell": {"a": 5.584, "c": 10.382}, "sites": [["Ag", "8c", 0, 0, 0], ["Zn", "4b", 0, 0.25, 0.625], ["O", "16f", 0.1885, 0.0622, 0.8381]], "relaxed_in": "r²SCAN", "starting_structure": "a guess, made by putting other elements into a structure that a learned potential had relaxed, and scaling its cell"}, "values": {"net_doping_per_cm3": [1e+18, 1e+19, 1e+20, 1e+21], "seebeck_coefficient_microvolt_per_K": {"300 K": [739, 541, 343, 152], "600 K": [787, 598, 399, 201], "900 K": [-1, 484, 428, 231]}, "seebeck_coefficient_with_scattering_by_density_of_states_microvolt_per_K": {"300 K": [691, 492, 297, 118], "600 K": [757, 569, 371, 176], "900 K": [-90, 434, 408, 213]}, "seebeck_coefficient_by_axis_microvolt_per_K": {"a": {"300 K": [738, 540, 343, 152], "600 K": [790, 597, 399, 200], "900 K": [164, 531, 428, 230]}, "c": {"300 K": [744, 546, 349, 158], "600 K": [766, 605, 407, 209], "900 K": [-474, 157, 429, 238]}}, "conductivity_over_relaxation_time_1e18_per_ohm_m_s": {"300 K": [0.01, 0.1, 1.0, 9.2], "600 K": [0.0074, 0.073, 0.72, 6.7], "900 K": [0.038, 0.065, 0.54, 5.1]}, "conductivity_over_relaxation_time_by_axis_1e18_per_ohm_m_s": {"a": {"300 K": [0.014, 0.14, 1.4, 13], "600 K": [0.01, 0.099, 0.99, 9.1], "900 K": [0.043, 0.086, 0.74, 6.9]}, "c": {"300 K": [0.0027, 0.027, 0.26, 2.5], "600 K": [0.002, 0.02, 0.2, 1.9], "900 K": [0.03, 0.025, 0.15, 1.5]}}, "undoped_seebeck_coefficient_microvolt_per_K": {"600 K": -131, "900 K": -106}, "undoped_seebeck_coefficient_with_scattering_by_density_of_states_microvolt_per_K": {"600 K": -229, "900 K": -189}, "undoped_seebeck_coefficient_by_axis_microvolt_per_K": {"a": {"600 K": 90, "900 K": 62}, "c": {"600 K": -733, "900 K": -526}}, "undoped_conductivity_over_relaxation_time_1e18_per_ohm_m_s": {"600 K": 0.00095, "900 K": 0.039}, "undoped_conductivity_over_relaxation_time_by_axis_1e18_per_ohm_m_s": {"a": {"600 K": 0.001, "900 K": 0.042}, "c": {"600 K": 0.00077, "900 K": 0.033}}, "undoped_carriers_of_each_sign_per_cm3": {"600 K": 5.7e+16, "900 K": 3e+18}, "fermi_level_below_the_valence_band_top_eV": {"300 K": [-0.16, -0.1, -0.04, 0.03], "600 K": [-0.38, -0.26, -0.14, -0.01], "900 K": [-0.52, -0.43, -0.26, -0.07]}, "conductivity_mass_in_electron_masses": {"300 K": [2.8, 2.8, 2.8, 3.0], "600 K": [3.9, 3.9, 3.9, 4.2], "900 K": [5.2, 5.2, 5.2, 5.5]}, "seebeck_mass_in_electron_masses": {"300 K": [6.7, 6.7, 6.7, 6.3], "600 K": [5.2, 5.2, 5.2, 4.8], "900 K": [4.4, 4.4, 4.4, 4.2]}, "highest_power_factor_over_relaxation_time_1e10_W_per_m_K2_s": {"300 K": 22, "600 K": 27, "900 K": 27}, "doping_at_that_power_factor_per_cm3": {"300 K": 8e+20, "600 K": 1e+21, "900 K": 1e+21}, "seebeck_coefficient_at_that_power_factor_microvolt_per_K": {"300 K": 174, "600 K": 201, "900 K": 231}, "gap_of_these_bands_eV": 1.05}, "ground_state": {"method": "r²SCAN", "program": "dft", "energy_above_hull_meV_per_atom": 115, "magnetic_order": "none"}, "notes_on_the_results": {"notes": ["The undoped crystal's own electrons and holes change the coefficient by 10 μV/K or more up to 10¹⁹ per cm³ at 900 K, and the second set's often at heavier doping and lower temperature too. Those values, of which some even have their sign reversed, hang on the gap, and on giving electrons and holes the same relaxation time. r²SCAN usually makes a gap too narrow. HSE06 gives these bands a gap of 2.18 eV.", "The bands have a gap of 1.05 eV, against a gap of 1.05 eV without spin–orbit coupling.", "Within 0.3 eV of their top, the valence bands have maxima at a point near k = (0.64, 0.08, 0) (4 valleys) and at a point near k = (0.31, 0.22, 0) (4 valleys, 0.24 eV lower). Here k is in the reciprocal axes of the conventional cell. Valleys with a barrier of under 15 meV between them count as one.", "The undoped values hang on the gap, and the coefficient above all on the assumption that electrons and holes have the same relaxation time. At 600 K they hold only for a perfect crystal, since a real one's defects can outnumber so few carriers. At 300 K the gap is too wide for the sums to give them.", "The highest power factor is sought among the dopings of 10¹⁷ to 10²¹ per cm³ that give the coefficient the carriers' own sign, and leave the Fermi level within 0.5 eV of the gap. At 600 and 900 K it is still rising at one of those limits."]}, "run_times": {"this_property": ["r²SCAN+SOC single point with band energies, 2 runs (14 atoms, 4×4×4 k-mesh): 15 s (bands at 39 k-points) and 32 s (bands at 196 k-points) on 16 vCPUs (AMD EPYC).", "BoltzTraP2, band interpolation and Boltzmann transport (14 atoms, 14 bands, 199 irreducible k-points): 6 s on 4 vCPUs (AMD EPYC).", "BoltzTraP2, band interpolation and search for valleys (14 atoms, 14 bands, 199 irreducible k-points): 3 s on 4 vCPUs (AMD EPYC).", "Together these used 13 vCPU-minutes."]}}